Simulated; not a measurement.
{"formula": "Te", "space_group": "P3_121", "property": "the gap's shift by zero-point motion and by warming, and its slope", "method": {"name": "the gap with temperature, starting from the crystal as relaxed in r²SCAN+rVV10", "program": "VASP 6.6.1; our DFT code; the learned potential PET-OMAD; the learned potential PET-MAD", "settings": {"functional": "r2SCAN"}, "run_in": "r²SCAN", "in_general": "Second-order perturbation theory (Allen, Heine and Cardona, non-adiabatic) shifts the ground state's band edges by PBEsol's or r²SCAN's harmonic phonons, corrected for long polar waves. Thermal expansion comes from a learned potential, which relaxes the crystal itself, and its effect from the ground state's method. Anharmonicity, spin–orbit coupling and excitons are omitted. PBE's zero-point shifts mostly lie within 25% of measured ones (Miglio and others, 2020), and slopes are usually too gentle. A run that names no functional takes r²SCAN where the tool allows that for the crystal, and otherwise PBEsol. In our tests on 15 crystals, r²SCAN's zero-point shifts were 40% over measured ones at the median. PBEsol's shifts are ABINIT's or Quantum ESPRESSO 7.5's, with our own pseudopotentials. r²SCAN's are VASP's, from displaced supercells. Our scripts join the sums and work out α, the expansion, supercells' force constants and, outside ABINIT, the longest waves."}, "values": {"zero-point_shift_of_the_gap_with_r²SCAN's_phonons_in_meV": null, "shift_of_the_gap_at_300_K_from_the_static_crystal's_with_r²SCAN's_phonons_in_meV": null, "change_of_the_gap_with_temperature_near_300_K_with_r²SCAN's_phonons_in_meV/K": null, "change_of_the_gap_with_temperature_near_300_K_at_a_fixed_lattice_with_r²SCAN's_phonons_in_meV/K": -0.197, "zero-point_shift_of_the_gap_at_a_fixed_lattice_with_r²SCAN's_phonons_in_meV": -18, "shift_of_the_gap_at_300_K_at_a_fixed_lattice_with_r²SCAN's_phonons_in_meV": -65, "band_gap_at_300_K_with_r²SCAN's_phonons_in_eV": null, "Fröhlich_coupling_α_of_the_more_strongly_coupled_carrier_with_r²SCAN's_phonons": 0.1}, "structure": {"cell": {"a": 4.466, "c": 5.949}, "sites": [["Te", "3a", 0.2649, 0, "1/3"]], "relaxed_in": "r²SCAN+rVV10", "starting_structure": "a measured one from the Crystallography Open Database"}, "notes_on_the_results": {"notes": ["The gap with temperature, by the non-adiabatic theory of Allen, Heine and Cardona in VASP, with r²SCAN's electrons and harmonic phonons in the ground state's own cell. Between the ground state's band edges this calculation has a gap of 0.29 eV.", "At a fixed lattice, zero-point motion moves the valence edge (at a point near k = (0.33, 0.33, 0.47)) by +4 meV and the conduction edge (at H) by −14, and so the gap by −18. At 300 K these are 0, −65 and −65 meV.", "For comparison, the long-range field of polar phonons alone would bind a hole by 1 meV (α = 0.097, with ⟨√m⟩² = 0.14 electron masses), and an electron by 1 meV (α = 0.064, with ⟨√m⟩² = 0.063 electron masses). That is Fröhlich's αħω, with ε∞ = 32.8, ε₀ = 43.5 and a mean polar phonon of 13 meV. The Born charges and ε∞ are by perturbation theory in our DFT code, with r²SCAN.", "The phonons' mean energy is 11 meV. The atoms' root mean square displacements along one axis at 0 and 300 K are, in pm: Te 4.4 and 12.6.", "The crystal distorts, or has imaginary modes at rest or under a slight strain, in the learned potential PET-OMAD, which relaxes the structure in place of DFT. The thermal expansion is by the quasi-harmonic approximation to first order, in the learned potential PET-MAD, on a structure that the potential relaxed and DFT didn't. Put on the ground state's own cell, it changes the volume by +0.17% at 0 K and +2.13% at 300 K, by which temperature it has changed a by +1.92% and c by −1.69%. In r²SCAN+rVV10 that moves the gap by +9 and +208 meV, with a slope of +0.751 meV/K near 300 K. That expansion may be far off, as the learned potential that gives it has no dispersion, which layers, chains and molecules need.", "At a fixed lattice, the gap changes by −0.197 meV/K near 300 K. With the expansion's +9 and +208 meV, its shifts at 0 and 300 K would be −9 and +144 meV, with a slope of +0.554 meV/K, but those totals count as no value.", "The phonons were calculated in one supercell, of 54 atoms and with one wave vector for its electrons, and interpolated to a mesh of 30×30×20, with a correction for longer polar waves. Halving that mesh moves the shifts at 0 and 300 K by 2 and 2 meV, and the slope by 0.00 meV/K. The valence edge's shift was taken 0.03 Å⁻¹ from it, at the nearest point that the sums' meshes hold, which makes it less sure. The gap is narrower than any on which the supercell's one wave vector has been tested, so that may screen the vibrations wrongly. Spin–orbit coupling is left out, which with Te can change an edge and its shift."]}, "run_times": {"this_calculation": ["Our DFT code, r²SCAN single point (3 atoms, 525 k-points): 5 s on 4 vCPUs (Intel Xeon).", "Our DFT code, r²SCAN DFPT permittivity and Born charges with their ground state (3 atoms, 525 k-points, 972-point k-mesh for the density and further k-points of its own for the field's response): 2.1 min on 4 vCPUs (Intel Xeon 6975P-C).", "The learned potential PET-OMAD, relaxation, and quasi-harmonic phonons in supercells (3-atom unit cell): 71 s on 4 vCPUs (AMD EPYC).", "The learned potential PET-MAD, relaxation, and quasi-harmonic phonons in supercells (3-atom unit cell): 80 s on 4 vCPUs (AMD EPYC).", "Our DFT code, r²SCAN+rVV10 single point, 4 runs (3 atoms, 525 k-points): 6 to 24 s each on 4 vCPUs, summing to 49 s.", "Our DFT code, r²SCAN+rVV10 single point with band energies, 6 runs (3 atoms, 288 k-points): from 4 s (bands at 1 k-point) to 8 s (bands at 51 k-points) on 4 vCPUs, summing to 39 s."]}}